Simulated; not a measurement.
{"formula": "Y2NiAs2", "space_group": "P6_3/mmc", "property": "surface energy and work function", "of": {"face": "(1 0 -1 4)", "termination": "As, with Y at 0.34 Å beneath it as cut"}, "method": {"name": "r²SCAN on a slab", "program": "dft", "known_error": "In our r²SCAN tests, work functions were 0.2 eV too low on average and up to 0.7 (37 faces of 16 crystals), and five elements' mean surface energies within 21% of measurement; compounds' are untested."}, "notes": ["The slab has no spin, so any moment that Ni would take up at the face is left out.", "The surface stress is rough: in our test on one face of a metal, it went from 0.8 to 1.9 N/m with the mesh and the thickness.", "The cut breaks 14.6 Y–As (2.89 to 3.03 Å), 7.3 Y–Ni (3.03 Å) and 2.4 Ni–As (2.36 Å) bonds per nm², for the two new faces together.", "The slab is bare and stoichiometric. A learned potential (PET-OMat) chose its cut and starting positions, from which r²SCAN relaxed it. A reconstruction may have been missed, and no other thickness was tried."], "structure": {"cell": {"a": 4.079, "c": 14.317}, "sites": [["Y", "4f", "1/3", "2/3", 0.6173], ["Ni", "2b", 0, 0, 0.25], ["As", "2a", 0, 0, 0], ["As", "2c", "1/3", "2/3", 0.25]], "relaxed_in": "r²SCAN", "starting_structure": "a calculated one from the Open Quantum Materials Database", "slab": {"atoms": 50, "thickness_A": 12.6, "surface_cell": {"a": 4.08, "b": 20.12, "gamma": 90.0}}}, "values": {"surface_energy_J_per_m2": 1.19, "work_function_eV": 3.48, "tensile_surface_stress_averaged_over_directions_N_per_m": 1.2, "outer_atoms_move_out_from_slab_middle_A": {"As": -0.14}}, "ground_state": {"method": "r²SCAN", "program": "dft", "energy_above_hull_meV_per_atom": 36, "magnetic_order": "none"}, "notes_on_the_results": {"notes": ["Relaxing forms new Ni–As bonds of 2.60 Å in place of severed ones."]}, "run_times": {"this_property": ["The learned potential PET-OMat, first guess at the structure, which DFT may not use (10 atoms): 11 s on 4 vCPUs (AMD EPYC).", "The learned potential PET-OMat, screening and relaxations of candidate slabs, 3 runs (at most 112 atoms): from 26 s (1 face) to 2.8 min (14 faces) on 16 vCPUs, summing to 4.1 min.", "r²SCAN relaxation in a fixed cell, 5 runs (cell with vacuum): from 10 s (10 atoms, 81 k-points, 4 steps) to 1.8 min (60 atoms, 15 k-points, 6 steps) on 16 vCPUs, summing to 5.0 min.", "r²SCAN single point, 7 runs: from 16 s (20 atoms, 112 k-points, cell with vacuum) to 1.8 min (60 atoms, 28 k-points, cell with vacuum) on 16 vCPUs, summing to 6.4 min.", "r²SCAN single point, 2 runs (10 atoms): 11 s (980 k-points) and 14 s (196 k-points, cell with vacuum) on 4 vCPUs (AMD EPYC).", "Together these used 4.2 vCPU-hours.", "These runs were for 5 cuts of its faces together."]}}